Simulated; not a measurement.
{"material": "A free film of tetragonal (P4₂/nmc) ZrO2 with (101) faces, 6 layers of cations thick, in a 1×2 cell, at its crystal's own lattice, bare, doped with 1 × (1 Si for Zr) in the cell", "series": ["A free film of tetragonal (P4₂/nmc) ZrO2 with (101) faces, 6 layers of cations thick, at its crystal's own lattice, bare, doped with 1 × (1 Si for Zr) in the cell. What changes is the cell, in which a larger one dilutes the dopants.", "A free film of tetragonal (P4₂/nmc) ZrO2 with (101) faces, 6 layers of cations thick, in a 1×2 cell, at its crystal's own lattice, bare, doped with 1 × (a dopant's neutral group) in the cell. What changes is the dopant.", "A free film of a compound in the phase tetragonal (P4₂/nmc) with (101) faces, 6 layers of cations thick, in a 1×2 cell, at its crystal's own lattice, bare, doped with 1 × (1 Si for the host's cation) in the cell. What changes is the compound.", "A free film of ZrO2, 6 layers of cations thick, with 8 in each, at its crystal's own lattice, doped with 1 × (1 Si for Zr) in the cell. What changes is the phase and its face."], "method": "Plane-wave PAW DFT in VASP 6.6.1, with static nuclei and a 600 eV cutoff, on a neutral periodic film of Zr47SiO96 with 14 Å of vacuum and a dipole correction. It was cut from the crystal's r²SCAN+rVV10 structure (indexed on a cell of 3.595, 3.595 and 5.204 Å at 90.0°, 90.0° and 90.0°), with a face of 7.189 × 14.550 Å at 60.4°. Energies are on a 1×1 k-mesh that is shifted off Γ. Levels are on a 2×1 one with Γ, which can miss a band's edge, and so are HSE06's energies, as differences from r²SCAN+rVV10's. One-shot HSE06 is HSE06's energy and levels on r²SCAN+rVV10's orbitals, without self-consistency. There is no vibrational energy, substrate or electrode. The cell has 48 cation sites, 8 in each layer, so the dopants aren't dilute. At each depth the learned potential PET-MAD, with an electrostatic term of ours, searched their sites and surroundings, from the undoped film's r²SCAN+rVV10 structure. The dopants stay in the named layers of cations, or for an anion beside them, and anything that only balances their charge may lie about a layer further. The middle is only 2 layers under a face's, so it isn't the bulk. It is both central layers, which dopants may share, so the sign of the vacuum's step there can depend on which the search took. r²SCAN+rVV10 relaxed the lowest few, with every atom free and steps from PET-MAD, and the other functionals' values are single points on the lowest that keeps the phase, or failing that the lowest. For the solution energy the undoped film takes up 1 cation of α-cristobalite and gives off 1 cation of monoclinic ZrO2. By our own mark, a doped film keeps its phase if the bonds of the half of its cations that lie furthest from the dopants are, as vectors, within 0.16 Å of the undoped film's on average.", "known_errors": ["r²SCAN+rVV10's segregation energies, against 4 estimated from annealed surfaces (Y in ZrO2 and Al2O3, Ca in MgO and Mg in Al2O3): 143% off on average (our mark is 50%), and 3 are too large in size; 4 of 4 have the right sign. This missed our marks. Their trends across dopants, and the solution energies, are unchecked.", "The crystals' ionisation energies in HSE06, one-shot or self-consistent, against 9 from photoemission on oxides and GaN: 7% off on average (our mark is 10%), and 3 are too large in size; the changes between them are 71% off (mark 50%), and 24 of 27 go the right way. This missed our marks.", "A search with twice the effort, from another seed, found a lower form, by over 0.05 eV a cell, in 3 of 35 of the dopants' depths that keep their phase. The largest gain was 1.05 eV a cell, or 70% of their mean solution energy.", "In PBEsol, Quantum ESPRESSO's energies for each area differ from VASP's by 1.1% on average, in 82 of our bare films.", "On average over the 319 of our bare ZrO2 films that had both, one-shot HSE06 differs from self-consistent HSE06 by 0.2% in the energy for each area, +0.05 eV (+0.6%) in the ionisation energy and +0.12 eV (+2.4%) in the gap.", "A dopant's own empty level may be further off. One-shot gaps are wider than self-consistent ones by 10% in TiO2, 32% in CeO2, and within 5% of them in our other compounds that had both.", "A doped film often has several nearly tied forms, and which is lowest can change the vacuum's step by 1 eV, or as much as its whole size."], "thickness_at_the_crystal's_density_nm": 1.77, "segregation_energy_eV_per_Si": {"about": "The film's energy with the dopants there, over that with them in its middle.", "in the top layer": {"r²SCAN+rVV10": -0.255, "r²SCAN": -0.279, "PBEsol": -0.187, "LDA": -0.104, "one-shot HSE06": -0.304, "methods_agree_on_the_sign": "yes"}, "in the second layer": {"r²SCAN+rVV10": -0.226, "r²SCAN": -0.271, "PBEsol": -0.231, "LDA": -0.14, "one-shot HSE06": -0.333, "methods_agree_on_the_sign": "yes"}}, "about_the_edges": "Against the vacuum beside each face. The film's own edges are its last filled and first empty levels, wherever in the film they lie.", "the_undoped_film's_own_edges_eV": {"r²SCAN+rVV10": {"top": {"ionisation_energy": 7.34, "electron_affinity": 2.87}, "bottom": {"ionisation_energy": 7.34, "electron_affinity": 2.87}, "gap": 4.47}, "one-shot HSE06": {"top": {"ionisation_energy": 8.07, "electron_affinity": 2.39}, "bottom": {"ionisation_energy": 8.07, "electron_affinity": 2.38}, "gap": 5.68}}, "about_the_sites": "Coordinations are Hoppe's effective ones, with their weighted bond lengths, and charges are Bader's.", "with_the_dopants": {"in the top layer": {"search": "PET-MAD relaxed 187 starts, of which 0 left the phase, and r²SCAN+rVV10 relaxed 3. Of PET-MAD's starts, 1 came from the forms that like dopants or hosts take. The others ended +0.00 and +0.32 eV from this one.", "r²SCAN+rVV10_change_in_the_bonds_far_from_them_A": 0.01, "that_change_in_each_layer_from_the_top_A": [0.29, 0.12, 0.04, 0.01, 0.01, 0.01], "solution_energy_eV_per_Si": {"r²SCAN+rVV10": 0.582, "r²SCAN": 0.639, "PBEsol": 0.601, "LDA": 0.63, "one-shot HSE06": 0.749, "methods_agree_on_the_sign": "yes"}, "change_from_the_undoped_film_in_the_top's_vacuum_over_the_bottom's_eV": {"r²SCAN+rVV10": 0.44, "r²SCAN": 0.44, "PBEsol": 0.4, "LDA": 0.4}, "the_film's_own_edges_eV": {"r²SCAN+rVV10": {"top": {"ionisation_energy": 7.2, "electron_affinity": 3.29}, "bottom": {"ionisation_energy": 6.76, "electron_affinity": 2.85}, "gap": 3.91}, "one-shot HSE06": {"top": {"ionisation_energy": 7.97, "electron_affinity": 2.8}, "bottom": {"ionisation_energy": 7.53, "electron_affinity": 2.36}, "gap": 5.16}}, "r²SCAN+rVV10_sites": [{"what": "Si", "depth_under_the_top_layer_A": 0.77, "coordination": 3.9, "bond_A": 1.641, "bader_charge_e": 3.19}]}, "in the second layer": {"search": "PET-MAD relaxed 175 starts, of which 0 left the phase, and r²SCAN+rVV10 relaxed 2. Of PET-MAD's starts, 1 came from the forms that like dopants or hosts take. The others ended +0.08 eV from this one.", "r²SCAN+rVV10_change_in_the_bonds_far_from_them_A": 0.04, "that_change_in_each_layer_from_the_top_A": [0.25, 0.2, 0.11, 0.04, 0.03, 0.04], "solution_energy_eV_per_Si": {"r²SCAN+rVV10": 0.61, "r²SCAN": 0.647, "PBEsol": 0.557, "LDA": 0.594, "one-shot HSE06": 0.721, "methods_agree_on_the_sign": "yes"}, "change_from_the_undoped_film_in_the_top's_vacuum_over_the_bottom's_eV": {"r²SCAN+rVV10": 0.08, "r²SCAN": 0.08, "PBEsol": 0.07, "LDA": 0.07}, "the_film's_own_edges_eV": {"r²SCAN+rVV10": {"top": {"ionisation_energy": 7.17, "electron_affinity": 2.91}, "bottom": {"ionisation_energy": 7.09, "electron_affinity": 2.83}, "gap": 4.26}, "one-shot HSE06": {"top": {"ionisation_energy": 7.92, "electron_affinity": 2.43}, "bottom": {"ionisation_energy": 7.84, "electron_affinity": 2.35}, "gap": 5.49}}, "r²SCAN+rVV10_sites": [{"what": "Si", "depth_under_the_top_layer_A": 2.9, "coordination": 4.0, "bond_A": 1.676, "bader_charge_e": 3.2}]}, "in the middle": {"search": "PET-MAD relaxed 174 starts, of which 0 left the phase, and r²SCAN+rVV10 relaxed 3. The others ended +0.04 and +0.04 eV from this one.", "r²SCAN+rVV10_change_in_the_bonds_far_from_them_A": 0.06, "that_change_in_each_layer_from_the_top_A": [0.06, 0.05, 0.1, 0.17, 0.14, 0.11], "solution_energy_eV_per_Si": {"r²SCAN+rVV10": 0.836, "r²SCAN": 0.918, "PBEsol": 0.788, "LDA": 0.734, "one-shot HSE06": 1.053, "methods_agree_on_the_sign": "yes"}, "change_from_the_undoped_film_in_the_top's_vacuum_over_the_bottom's_eV": {"r²SCAN+rVV10": -0.02, "r²SCAN": -0.02, "PBEsol": -0.01, "LDA": -0.01}, "the_film's_own_edges_eV": {"r²SCAN+rVV10": {"top": {"ionisation_energy": 7.23, "electron_affinity": 2.82}, "bottom": {"ionisation_energy": 7.25, "electron_affinity": 2.83}, "gap": 4.41}, "one-shot HSE06": {"top": {"ionisation_energy": 7.97, "electron_affinity": 2.33}, "bottom": {"ionisation_energy": 7.98, "electron_affinity": 2.34}, "gap": 5.64}}, "r²SCAN+rVV10_sites": [{"what": "Si", "depth_under_the_top_layer_A": 8.81, "coordination": 4.0, "bond_A": 1.682, "bader_charge_e": 3.2}]}}, "r²SCAN+rVV10_structure_with_the_dopants_in_the_top_layer": {"cell_A": [[7.189, 0.0, 0.0], [7.189, 12.649, 0.0], [0.0, 0.0, 30.7]], "fractional_positions": {"O": "0.5336 0.6626 0.7716; 0.0478 0.1524 0.7712; 0.1444 0.6639 0.7708; 0.1509 0.3381 0.7674; 0.5973 0.1401 0.7657; 0.1303 0.8789 0.7599; 0.6385 0.8703 0.7574; 0.6044 0.3855 0.7561; 0.1978 0.4965 0.7202; 0.7964 0.4973 0.7195; 0.2670 0.9915 0.7167; 0.7850 0.9790 0.7149; 0.8154 0.6811 0.7122; 0.2858 0.1947 0.7094; 0.7839 0.2026 0.7089; 0.2964 0.7114 0.7061; 0.4138 0.3181 0.6745; 0.9226 0.3176 0.6737; 0.4640 0.8158 0.6722; 0.9231 0.8094 0.6710; 0.4685 0.5258 0.6695; 0.4795 0.0318 0.6618; 0.9711 0.0355 0.6610; 0.9581 0.5369 0.6562; 0.5932 0.6462 0.6233; 0.1052 0.1489 0.6232; 0.1124 0.6427 0.6229; 0.6007 0.1514 0.6228; 0.1401 0.8635 0.6157; 0.6259 0.3656 0.6153; 0.1282 0.3631 0.6142; 0.6390 0.8671 0.6119; 0.7614 0.4772 0.5761; 0.2694 0.4759 0.5758; 0.2699 0.9790 0.5756; 0.7831 0.9799 0.5752; 0.8053 0.6923 0.5683; 0.8052 0.1977 0.5652; 0.3052 0.1961 0.5650; 0.2997 0.6973 0.5642; 0.4433 0.8094 0.5276; 0.9373 0.8100 0.5275; 0.4385 0.3101 0.5268; 0.9383 0.3113 0.5267; 0.9670 0.5259 0.5185; 0.4665 0.5260 0.5179; 0.4782 0.0270 0.5179; 0.9799 0.0271 0.5172; 0.6029 0.6404 0.4797; 0.1004 0.6407 0.4796; 0.6141 0.1411 0.4792; 0.1165 0.1414 0.4791; 0.1440 0.8560 0.4709; 0.6414 0.3573 0.4699; 0.6420 0.8577 0.4694; 0.1412 0.3582 0.4692; 0.7833 0.9713 0.4315; 0.2810 0.9715 0.4314; 0.7731 0.4719 0.4313; 0.2738 0.4722 0.4312; 0.3018 0.6888 0.4219; 0.8015 0.6883 0.4217; 0.8194 0.1892 0.4215; 0.3201 0.1890 0.4212; 0.9383 0.8022 0.3831; 0.4374 0.8023 0.3831; 0.9556 0.3028 0.3828; 0.4564 0.3029 0.3827; 0.4851 0.0195 0.3743; 0.9744 0.5200 0.3740; 0.9840 0.0204 0.3738; 0.4743 0.5205 0.3738; 0.1016 0.6337 0.3345; 0.1308 0.1336 0.3345; 0.6297 0.1339 0.3344; 0.6014 0.6341 0.3344; 0.1326 0.8522 0.3253; 0.6334 0.8518 0.3252; 0.1614 0.3523 0.3250; 0.6623 0.3525 0.3249; 0.2666 0.9656 0.2881; 0.7659 0.9659 0.2880; 0.3006 0.4659 0.2880; 0.8012 0.4664 0.2877; 0.3006 0.6810 0.2801; 0.8369 0.1805 0.2800; 0.8022 0.6802 0.2797; 0.3364 0.1805 0.2796; 0.4377 0.7931 0.2380; 0.4753 0.2933 0.2379; 0.9378 0.7936 0.2378; 0.9740 0.2937 0.2378; 0.9517 0.0152 0.2290; 0.5156 0.5159 0.2289; 0.4509 0.0143 0.2288; 0.0203 0.5145 0.2284", "Zr": "0.4312 0.5691 0.7436; 0.9450 0.2947 0.7428; 0.4365 0.2949 0.7422; 0.4534 0.7958 0.7407; 0.9678 0.7986 0.7399; 0.9571 0.0567 0.7378; 0.4805 0.0451 0.7344; 0.2939 0.9642 0.6443; 0.7744 0.4603 0.6436; 0.2943 0.4606 0.6435; 0.2868 0.2161 0.6435; 0.7915 0.2132 0.6435; 0.7989 0.9602 0.6431; 0.2803 0.7145 0.6409; 0.7779 0.7196 0.6406; 0.6214 0.6258 0.5473; 0.1232 0.3763 0.5472; 0.1228 0.6250 0.5471; 0.6240 0.1282 0.5471; 0.1242 0.1269 0.5469; 0.1212 0.8788 0.5462; 0.6224 0.3768 0.5461; 0.6196 0.8797 0.5452; 0.9615 0.7891 0.4510; 0.4614 0.7888 0.4509; 0.9590 0.2898 0.4507; 0.9558 0.5398 0.4506; 0.4586 0.2895 0.4506; 0.4556 0.5402 0.4503; 0.9621 0.0413 0.4501; 0.4625 0.0409 0.4499; 0.3028 0.9517 0.3550; 0.8031 0.9517 0.3550; 0.2921 0.4523 0.3549; 0.7925 0.4521 0.3546; 0.7818 0.7035 0.3539; 0.2812 0.7038 0.3539; 0.8102 0.2042 0.3536; 0.3097 0.2044 0.3535; 0.6621 0.1150 0.2613; 0.6061 0.6156 0.2612; 0.1623 0.1142 0.2612; 0.1085 0.6144 0.2610; 0.1095 0.8700 0.2577; 0.6103 0.8696 0.2576; 0.6494 0.3704 0.2574; 0.1494 0.3701 0.2573", "Si": "0.9432 0.5519 0.7115"}}, "run_times": ["a crystal's r²SCAN+rVV10 relaxation in VASP, with steps from PET-MAD, 2 runs (12 atoms): 274 to 305 s each on 16 vCPUs (AMD EPYC).", "a search of the faces with the learned potential PET-MAD, 4 runs (72 to 144 atoms): 197 to 1,088 s each on 16 vCPUs (Intel Xeon).", "a film's r²SCAN+rVV10 relaxation in VASP, with steps from PET-MAD (72 atoms): 2,153 s on 16 vCPUs (AMD EPYC).", "a film's r²SCAN+rVV10 relaxation in VASP, with steps from PET-MAD, 10 runs (144 atoms): 1,605 to 3,490 s each on 32 vCPUs (AMD EPYC, Intel Xeon).", "a search of the dopants' sites with the learned potential PET-MAD, 6 runs (144 atoms): 388 to 627 s each on 32 vCPUs (AMD EPYC, Intel Xeon).", "a search of the dopants' sites with the learned potential PET-MAD, 2 runs (144 atoms): 39 to 44 s each on 8 vCPUs (Intel Xeon).", "a film's single points in VASP, in r²SCAN+rVV10, r²SCAN, PBEsol and the LDA, with Bader's charges by critic2, 4 runs (144 atoms): 3,746 to 7,055 s each on 32 vCPUs (AMD EPYC, Intel Xeon).", "a film's one-shot HSE06 single point in VASP, after one in r²SCAN+rVV10, 4 runs (144 atoms): 3,993 to 7,820 s each on 32 vCPUs (AMD EPYC, Intel Xeon).", "a crystal's single points in VASP, in r²SCAN+rVV10, r²SCAN, PBEsol and the LDA, with Bader's charges by critic2, 2 runs (12 to 24 atoms): 203 to 411 s each on 8 vCPUs (AMD EPYC).", "a crystal's one-shot HSE06 single point in VASP, after one in r²SCAN+rVV10 (24 atoms): 273 s on 16 vCPUs (AMD EPYC).", "a crystal's r²SCAN+rVV10 relaxation in VASP, with steps from PET-MAD (12 atoms): 447 s on 8 vCPUs (AMD EPYC).", "a crystal's one-shot HSE06 single point in VASP, after one in r²SCAN+rVV10, 2 runs (12 atoms): 104 to 197 s each on 8 vCPUs (AMD EPYC).", "a crystal's single points in VASP, in r²SCAN+rVV10, r²SCAN, PBEsol and the LDA, with Bader's charges by critic2 (12 atoms): 179 s on 16 vCPUs (AMD EPYC)."]}